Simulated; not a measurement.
{"formula": "MnGeO3", "space_group": "C2/c", "property": "band gap and magnetic moments under pressure", "method": {"name": "r²SCAN+U (U = 1.7 eV on Mn), from cells of slightly less and more volume with the shape and atoms relaxed, at 0 K", "program": "dft", "known_error": "In our tests of r²SCAN on nine mostly stiff crystals without moments, the gap's dE/d ln V was on average 1.0 eV from the measured one and its dE/dP 7 meV per GPa, though a soft crystal's error per GPa can be many times that, and those tests say nothing of a magnet's slopes."}, "notes": ["The remaining notes are on the crystal's structure and ground state.", "In our tests on oxides of divalent Mn or Ni, the gap in r²SCAN with a U was mostly too narrow, by up to 1.8 eV.", "r²SCAN+U can choose the wrong magnetic order, or give one to a crystal that really has none."], "caution": "Some of these results are doubtful; see the notes after them.", "structure": {"cell": {"a": 9.942, "b": 9.283, "c": 5.272, "beta": 101.61}, "sites": [["Mn", "4e", 0, 0.0955, 0.25], ["Mn", "4e", 0, 0.7239, 0.25], ["Ge", "8f", 0.2018, 0.4082, 0.2823], ["O", "8f", 0.1194, 0.0918, 0.6421], ["O", "8f", 0.1198, 0.2617, 0.1233], ["O", "8f", 0.1434, 0.4376, 0.5807]], "relaxed_in": "r²SCAN+U (U = 1.7 eV on Mn)", "starting_structure": "a calculated one from the Materials Project"}, "values": {"gap_slope_with_pressure_meV_per_GPa": -15.0, "gap_slope_with_log_volume_eV": 1.65, "least_direct_gap_slope_with_log_volume_eV": null, "log_moment_slope_with_log_volume": 0.08, "hydrostatic_bulk_modulus_GPa": 110}, "ground_state": {"method": "r²SCAN+U", "program": "dft", "energy_above_hull_meV_per_atom": 0, "band_gap_eV": 1.64, "magnetic_order": "antiferromagnetic"}, "notes_on_the_results": {"notes": ["With 2% less and more volume (steps of 0.02 in ln V), and the shape and atoms relaxed, in the same magnetic order, the pressure changes by +2.38 and −2.01 GPa, which is a bulk modulus of 110 GPa. Each 1% of volume changes a by 0.34%, b by 0.44% and c by 0.31%, and the angles too.", "The r²SCAN+U gap changes by −31 meV when squeezed and by +35 meV when stretched, so dE/d ln V is 1.65 eV and dE/dP is −15.0 meV per GPa.", "The least direct gap changes by −22 meV when squeezed and by +31 meV when stretched. Those make no single slope. The squeezed side alone gives a dE/d ln V of 1.08 eV and the stretched side 1.54, and neither counts as a result.", "The integral of the spin density's size, which is 0.97 μB per atom, changes by −0.16% when squeezed and by +0.15% when stretched, so d ln m/d ln V is 0.08."]}, "run_times": {"this_property": ["r²SCAN+U relaxation in a fixed cell, 9 runs (20 atoms, 180 k-points, spin-polarised): from 56 s (2 steps) to 2.4 min (4 steps) on 16 vCPUs, summing to 13 min.", "r²SCAN+U single point with band energies, 3 runs (20 atoms, 180 k-points, spin-polarised): from 35 s (bands at 59 k-points) to 39 s (bands at 61 k-points) on 16 vCPUs (AMD EPYC), summing to 1.9 min.", "Together these used 3.9 vCPU-hours."]}}